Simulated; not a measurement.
{"formula": "AgAsTeO6", "space_group": "P-31c", "property": "infrared spectrum", "method": {"name": "r²SCAN, from the harmonic vibrations at Γ and the Born charges", "program": "dft", "known_error": "In our tests of r²SCAN on 200 measured infrared and Raman lines of 41 crystals, half of the frequencies were within 1.6% and nine in ten within 7%, soft ones worst, but no intensity was compared with a measurement."}, "notes": ["By symmetry, the optical modes are 3A1g + 8Eg, seen in Raman spectra alone; 5A2u + 9Eu, seen in infrared spectra alone; and 4A1u + 5A2g, seen in neither.", "Only a few kinds of bond are examined in naming a mode's motion, so it may also stretch others.", "The lines are at their harmonic, transverse frequencies. Stability away from Γ wasn't calculated. Intensities are areas, averaged over directions and for a mole of the formula as it's written. A relative one has the largest as 100, and is null where symmetry forbids the line. Brackets give the direction of the field that is absorbed. Only the main shares of the kinetic energy are given.", "The values leave out spin–orbit coupling.", "The remaining notes are on the crystal's structure and ground state.", "r²SCAN puts Cu's and Ag's filled d levels too high, so such a compound's gap is typically 0.8 to 1.5 eV too narrow, and can close."], "values": {"infrared_active_lines": 14, "strongest_line_cm-1": 528, "its_intensity_km_per_mol": 2352, "total_intensity_km_per_mol": 5021, "highest_polar_longitudinal_frequency_cm-1": 717, "lines": [{"frequency_cm-1": 35, "symmetry": "Eg", "relative_intensity": null, "raman_active": true, "kinetic_energy": "Te 43%, O 32%, As 25%"}, {"frequency_cm-1": 64, "symmetry": "Eu (⊥ c)", "relative_intensity": 0, "raman_active": false, "kinetic_energy": "Ag 100%"}, {"frequency_cm-1": 78, "symmetry": "Eu (⊥ c)", "relative_intensity": 2, "raman_active": false, "kinetic_energy": "Ag 73%"}, {"frequency_cm-1": 80, "symmetry": "A2g", "relative_intensity": null, "raman_active": false, "kinetic_energy": "Te 45%, O 33%, As 22%"}, {"frequency_cm-1": 105, "symmetry": "A2u (∥ c)", "relative_intensity": 2, "raman_active": false, "kinetic_energy": "Ag 71%"}, {"frequency_cm-1": 113, "symmetry": "A1u", "relative_intensity": null, "raman_active": false, "kinetic_energy": "Ag 100%"}, {"frequency_cm-1": 164, "symmetry": "A2g", "relative_intensity": null, "raman_active": false, "kinetic_energy": "As 51%, Te 41%"}, {"frequency_cm-1": 167, "symmetry": "A2u (∥ c)", "relative_intensity": 0, "raman_active": false, "kinetic_energy": "As 46%, Te 45%"}, {"frequency_cm-1": 232, "symmetry": "Eu (⊥ c)", "relative_intensity": 0, "raman_active": false, "kinetic_energy": "O 99%"}, {"frequency_cm-1": 237, "symmetry": "Eg", "relative_intensity": null, "raman_active": true, "kinetic_energy": "O 98%"}, {"frequency_cm-1": 288, "symmetry": "A2u (∥ c)", "relative_intensity": 0, "raman_active": false, "kinetic_energy": "O 89%"}, {"frequency_cm-1": 290, "symmetry": "A2g", "relative_intensity": null, "raman_active": false, "kinetic_energy": "O 92%"}, {"frequency_cm-1": 327, "symmetry": "A1u", "relative_intensity": null, "raman_active": false, "kinetic_energy": "O 100%"}, {"frequency_cm-1": 329, "symmetry": "A1g", "relative_intensity": null, "raman_active": true, "kinetic_energy": "O 100%"}, {"frequency_cm-1": 331, "symmetry": "Eu (⊥ c)", "relative_intensity": 51, "raman_active": false, "kinetic_energy": "O 79%, Te 20%"}, {"frequency_cm-1": 335, "symmetry": "Eg", "relative_intensity": null, "raman_active": true, "kinetic_energy": "O 79%, Te 20%"}, {"frequency_cm-1": 375, "symmetry": "Eu (⊥ c)", "relative_intensity": 10, "raman_active": false, "kinetic_energy": "As 66%, Te 25%"}, {"frequency_cm-1": 376, "symmetry": "Eg", "relative_intensity": null, "raman_active": true, "kinetic_energy": "As 66%, Te 25%"}, {"frequency_cm-1": 480, "symmetry": "Eg", "relative_intensity": null, "raman_active": true, "kinetic_energy": "O 97%", "motion": "stretches As–O"}, {"frequency_cm-1": 482, "symmetry": "Eu (⊥ c)", "relative_intensity": 14, "raman_active": false, "kinetic_energy": "O 97%", "motion": "stretches As–O"}, {"frequency_cm-1": 528, "symmetry": "Eu (⊥ c)", "relative_intensity": 100, "raman_active": false, "kinetic_energy": "O 89%", "motion": "stretches As–O and Te–O"}, {"frequency_cm-1": 530, "symmetry": "Eg", "relative_intensity": null, "raman_active": true, "kinetic_energy": "O 89%", "motion": "stretches As–O and Te–O"}, {"frequency_cm-1": 590, "symmetry": "Eg", "relative_intensity": null, "raman_active": true, "kinetic_energy": "O 99%", "motion": "stretches Te–O"}, {"frequency_cm-1": 596, "symmetry": "A2u (∥ c)", "relative_intensity": 10, "raman_active": false, "kinetic_energy": "O 86%", "motion": "stretches As–O"}, {"frequency_cm-1": 598, "symmetry": "Eu (⊥ c)", "relative_intensity": 0, "raman_active": false, "kinetic_energy": "O 99%", "motion": "stretches Te–O"}, {"frequency_cm-1": 607, "symmetry": "A2g", "relative_intensity": null, "raman_active": false, "kinetic_energy": "O 93%", "motion": "stretches As–O"}, {"frequency_cm-1": 659, "symmetry": "A1u", "relative_intensity": null, "raman_active": false, "kinetic_energy": "O 100%", "motion": "stretches As–O"}, {"frequency_cm-1": 660, "symmetry": "A1g", "relative_intensity": null, "raman_active": true, "kinetic_energy": "O 100%", "motion": "stretches As–O"}, {"frequency_cm-1": 665, "symmetry": "A2u (∥ c)", "relative_intensity": 20, "raman_active": false, "kinetic_energy": "O 79%", "motion": "stretches Te–O"}, {"frequency_cm-1": 689, "symmetry": "A1u", "relative_intensity": null, "raman_active": false, "kinetic_energy": "O 100%", "motion": "stretches Te–O"}, {"frequency_cm-1": 690, "symmetry": "A1g", "relative_intensity": null, "raman_active": true, "kinetic_energy": "O 100%", "motion": "stretches Te–O"}, {"frequency_cm-1": 701, "symmetry": "Eg", "relative_intensity": null, "raman_active": true, "kinetic_energy": "O 96%", "motion": "stretches Te–O"}, {"frequency_cm-1": 705, "symmetry": "Eu (⊥ c)", "relative_intensity": 3, "raman_active": false, "kinetic_energy": "O 96%", "motion": "stretches Te–O"}, {"frequency_cm-1": 720, "symmetry": "A2g", "relative_intensity": null, "raman_active": false, "kinetic_energy": "O 73%", "motion": "stretches Te–O"}]}, "structure": {"cell": {"a": 5.023, "c": 10.606}, "sites": [["Ag", "2b", 0, 0, 0], ["As", "2c", "1/3", "2/3", 0.25], ["Te", "2d", "2/3", "1/3", 0.25], ["O", "12i", 0.0135, 0.3848, 0.1504]], "relaxed_in": "r²SCAN", "starting_structure": "a calculated one from the Alexandria database"}, "ground_state": {"method": "r²SCAN", "program": "dft", "energy_above_hull_meV_per_atom": 0, "magnetic_order": "none"}, "notes_on_the_results": {"notes": ["The Born charges, as means over directions and each element's atoms, are 1.43 for Ag, 4.25 for As, 4.65 for Te and −1.72 for O. A line's dipole needn't follow from the mean Born charges, since their principal values run from 2.57 to 5.09 for As, from 3.03 to 5.47 for Te and from −2.54 to −1.04 for O."]}, "run_times": {"this_property": ["r²SCAN DFPT Γ-point phonons, permittivity and Born charges with their ground state (18 atoms, 108 k-points, further k-points of its own for the field's response): 1.8 min on 16 vCPUs (Intel Xeon)."]}}